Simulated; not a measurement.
{"formula": "LaCuGa3", "space_group": "I-4m2", "property": "electric field gradients and quadrupole couplings", "method": {"name": "r²SCAN", "program": "dft", "known_error": "In our tests on 74 crystals, 83 quadrupole couplings of various elements lay typically 10% from the measured ones, and within 25% four times in five, though small ones can be far off."}, "notes": ["The gradients are for atoms at rest. Vzz is the tensor's principal value of largest size. A coupling is the size of eQVzz/h, for the isotope's tabulated quadrupole moment Q (Stone, IAEA, INDC(NDS)-0833, 2021). A site's number counts its element's sites in the structure's order."], "caution": "Some of these results are doubtful; see the notes after them.", "values": {"sites": {"La": {"Vzz_1e21_V_per_m2": 4.52, "asymmetry": 0.0, "isotope": "139La", "quadrupole_coupling_size_MHz": 22.5, "highest_NQR_line_MHz": 4.83}, "Cu": {"Vzz_1e21_V_per_m2": -3.0, "asymmetry": 0.0, "Vzz_axis": "along c", "isotope": "63Cu", "quadrupole_coupling_size_MHz": 16.0, "highest_NQR_line_MHz": 7.98}, "Ga1": {"Vzz_1e21_V_per_m2": -5.09, "asymmetry": 0.0, "isotope": "69Ga", "quadrupole_coupling_size_MHz": 21.1, "highest_NQR_line_MHz": 10.5}, "Ga2": {"Vzz_1e21_V_per_m2": -2.55, "asymmetry": 0.27, "isotope": "69Ga", "quadrupole_coupling_size_MHz": 10.5, "highest_NQR_line_MHz": 5.33}}}, "structure": {"cell": {"a": 4.252, "c": 10.526}, "sites": [["La", "2a", 0, 0, 0], ["Cu", "2c", 0, 0.5, 0.25], ["Ga", "2d", 0, 0.5, 0.75], ["Ga", "4e", 0, 0, 0.3802]], "relaxed_in": "r²SCAN", "starting_structure": "a calculated one from the Materials Project"}, "ground_state": {"method": "r²SCAN", "program": "dft", "energy_above_hull_meV_per_atom": 20, "magnetic_order": "none"}, "notes_on_the_results": {"notes": ["By Löwdin's projections, Cu's d orbitals hold 9.70 electrons, and dxy + dx²−y² − (dxz + dyz)/2 − dz² is +0.02, with z along the axis of Vzz. These counts move charge from anions to cations, so they compare only between sites with like neighbours, and to about 0.03 electron. A positive imbalance makes Vzz more positive, but uneven p orbitals, which aren't counted, often outweigh it.", "At La, Ga1 and Ga2, a coarser mesh of k-points may change the gradient by up to a quarter, or by 0.04 × 10²¹ V/m² where it is small.", "The remaining notes are on the crystal's structure and ground state.", "The crystal lies 20 meV per atom above another structure of this formula, a measured one (COD 4344611) in space group I4mm."]}, "run_times": {"this_property": ["r²SCAN single point with electric field gradients, 2 runs (5 atoms): 23 s (1,944 k-points) and 75 s (4,096 k-points) on 4 vCPUs.", "r²SCAN single point (5 atoms, 972 k-points): 18 s on 4 vCPUs (AMD EPYC).", "Together these used 7.7 vCPU-minutes."]}}